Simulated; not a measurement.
{"formula": "YZrCo8B2", "space_group": "Cmmm", "property": "magnetic ground state among collinear orders", "method": {"name": "r²SCAN", "program": "dft", "known_error": "On metals of V to Ni other than oxides and halides in our tests, it told rightly whether a magnet has a net moment or is an antiferromagnet in 82 of 96, made strong magnets' net moments 14% too large on average, and gave moments to 13 of 22 that have no magnetic order. Its competing phases and elements may have used any of our builds. Put on one zero, their energies agreed within 0.13 meV per atom in nine of ten, but about one magnetic run in fifty ended in another state."}, "notes": ["The moments are spins alone, and a site's is that within a sphere whose radius is about 0.4 of its atom's shortest bond.", "A label such as Co1 counts that element's sites, in the structure's order.", "r²SCAN puts the magnetic metals Cr, Fe and Co too low in energy beside many of their compounds, so one that has been made can seem unstable, most of all where that element is among its competing phases.", "Plain r²SCAN's moments in the antiferromagnetic metals that we tested were about right where the measured ones are large, but 1 to 2 μB too high where those are about 2 μB or less. Plain r²SCAN also gives moments, small or large, to many metals that have no magnetic order."], "caution": "Some of these results are doubtful; see the notes after them.", "values": {"magnetic_order": "antiferromagnetic", "kind_of_order_is_decided_in_this_method": true, "net_moment_μB_per_formula_unit": 0.0, "site_moments_μB": {"Y": [0.18, -0.18], "Co1": [1.93, -1.93], "Co2": [1.48, -1.48], "Co3": [1.28, -1.28]}, "list_of_orders": [{"order": "spins opposed in none of the Co1–Co2 pairs at 2.40 Å, none of the Co1–Co3 pairs at 2.43 Å and half of the Co3–Co3 pairs at 2.83 Å", "energy_meV_per_magnetic_atom": -3.0}, {"order": "the ground state's order (spins opposed in none of the Co1–Co2 pairs at 2.40 Å, none of the Co1–Co3 pairs at 2.43 Å and all of the Co3–Co3 pairs at 2.83 Å)", "energy_meV_per_magnetic_atom": -1.9}, {"order": "parallel spins", "energy_meV_per_magnetic_atom": 0}]}, "structure": {"cell": {"a": 5.025, "b": 8.43, "c": 6.802}, "sites": [["Y", "2a", 0, 0, 0], ["Zr", "2d", 0, 0, 0.5], ["Co", "4i", 0, 0.3311, 0], ["Co", "4l", 0, 0.5, 0.2825], ["Co", "8m", 0.25, 0.25, 0.2892], ["B", "4j", 0, 0.3328, 0.5]], "relaxed_in": "r²SCAN", "starting_structure": "a calculated one, made by putting other elements into a structure from the Materials Project or the Crystallography Open Database and relaxing it with the learned potential PET-OMat"}, "ground_state": {"method": "r²SCAN", "program": "dft", "energy_above_hull_meV_per_atom": 91}, "notes_on_the_results": {"notes": ["By their coarse meshes of k-points, the list's energies can be several meV off.", "Spins are parallel out to 2.51 Å, and opposed in all of the Co3–Co3 pairs at 2.87 Å and in all of the Co2–Co2 pairs at 2.96 Å. The spins form (001) layers 1.9 to 2.9 Å apart, three up and three down.", "No state is clearly lower than this one, of those found from 30 collinear starts. The list's distances and energies, per Co, are from rougher runs with fewer k-points, on the structure relaxed from parallel spins. With the two compared states relaxed and with the full k-points, this state lies 4.5 meV per Co below parallel spins. The list leaves out further states, from +3.5 up."]}}